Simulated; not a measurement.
{"formula": "Zr2PdPt", "space_group": "Pmn2_1", "property": "relaxed structure and formation energy", "method": {"name": "r²SCAN", "program": "dft", "known_error": "On alloys and other crystals with few anions or none in our tests, it missed measured formation enthalpies by 0.05 eV per atom and volumes by 1.5% on average. Its competing phases and elements may have used any of our builds. Put on one zero, their energies agreed within 0.13 meV per atom in nine of ten, but about one magnetic run in fifty ended in another state."}, "notes": ["A learned potential took the relaxation's first steps, and DFT finished it. No distortion of lower symmetry was looked for, except any that an order of spins or orbitals brings, so the crystal may be unstable against one.", "In our tests the cohesive energies of 22 transition metals missed by 0.4 eV per atom on average, and a compound carries its elements' errors in proportion.", "The states at the Fermi level are averaged over about 0.1 eV.", "A label such as Zr1 counts that element's sites, in the structure's order.", "The formation energy is relative to ω-Zr (lower in r²SCAN than its usual form), fcc Pd (ferromagnetic in r²SCAN, unlike the real metal; the moments lower that metal by about 10 meV per Pd atom) and fcc Pt."], "values": {"formation_energy_eV_per_atom": -0.943, "energy_above_hull_meV_per_atom": 8, "cohesive_energy_eV_per_atom": 6.23, "band_gap_eV": 0.0, "states_at_fermi_level_per_eV_per_atom": 0.66, "unenhanced_sommerfeld_coefficient_mJ_per_K2_per_mol_of_atoms": 1.56, "density_g_per_cm3": 10.55, "volume_Å3_per_atom": 19.05, "magnetic_order": "none", "formation_energy_with_spin_orbit_eV_per_atom": -0.943, "band_gap_with_spin_orbit_eV": 0.0, "states_at_fermi_level_with_spin_orbit_per_eV_per_atom": 0.64, "dimensions_of_bonding": 3, "is_polar": true, "nearest_neighbours_Å": {"Zr–Pd": 2.75, "Zr–Pt": 2.79}, "neighbours": {"Zr1": "4 Pt (1 at 2.79, 2 at 2.82 and 1 at 2.92 Å), 3 Pd (2 at 2.85 and 1 at 2.87 Å) and 8 Zr at 3.37 to 3.60 Å", "Zr2": "4 Pd (1 at 2.75, 2 at 2.81 and 1 at 2.91 Å), 3 Pt (2 at 2.82 and 1 at 2.86 Å) and 8 Zr at 3.37 to 3.62 Å", "Pd": "7 Zr at 2.75 to 2.91 Å and 4 Pt (2 at 2.85, 1 at 3.31 and 1 at 3.39 Å)", "Pt": "7 Zr at 2.79 to 2.92 Å and 4 Pd (2 at 2.85, 1 at 3.31 and 1 at 3.39 Å)"}, "lowest_mixture_of_other_formulas": [{"formula": "Zr3Pd2Pt", "space_group": "P2_1/m", "share_of_atoms": 0.75, "formation_energy_eV_per_atom": -0.855, "structure_is_by_analogy": true}, {"formula": "ZrPt", "space_group": "Cmcm", "share_of_atoms": 0.25, "formation_energy_eV_per_atom": -1.207, "structure_is_from": "the Materials Project"}], "energy_above_that_mixture_meV_per_atom": 0}, "structure": {"cell": {"a": 4.389, "b": 6.398, "c": 5.428}, "sites": [["Zr", "2a", 0, 0.069, 0], ["Zr", "2a", 0, 0.574, 0.2116], ["Pd", "2a", 0, 0.701, 0.6966], ["Pt", "2a", 0, 0.2076, 0.5134]], "relaxed_in": "r²SCAN", "before_relaxation": {"source": "a guess, made by putting other elements into another crystal's structure, and relaxing or resizing it with learned potentials", "space_group": "Pmn2_1", "cell": {"a": 4.435, "b": 6.338, "c": 5.435}, "sites": [["Zr", "2a", 0, 0.0696, 0], ["Zr", "2a", 0, 0.575, 0.2178], ["Pd", "2a", 0, 0.7036, 0.7001], ["Pt", "2a", 0, 0.2092, 0.5181]]}}, "notes_on_the_results": {"notes": ["The values with spin–orbit coupling rest on a further run, with no atom moved. All the others leave it out. The coupling's change in the states at the Fermi level is only rough, above all near a band's edge, since its tetrahedra aren't corrected for the bands' curvature.", "The hull is built from a list of measured and predicted phases of these elements, in the same method. Most of those were relaxed by a learned potential and then loosely by DFT, which in a few left the potential's cell as it was. Where a further search of such a phase's structure and magnetic order ended lower and lowers the hull, that result counts.", "The crystal lies 8 meV per atom above another structure of this formula, one from OQMD in space group Amm2. That structure has a formation energy of −0.951 eV per atom and 19.1 Å³ per atom, and is listed with 4 atoms in its primitive cell.", "The relaxed crystal is itself among the listed phases, one built by analogy with a form of Gd₂PdPt.", "No lower state came from starting with parallel or opposed spins."]}, "run_times": {"relaxation_and_ground_state": ["The learned potential PET-MAD, first guess at the structure, which DFT may not use (8 atoms): 15 s on 4 vCPUs (AMD EPYC).", "r²SCAN single point, 9 runs (8 atoms): from 15 s (240 k-points, light settings) to 42 s (240 k-points, spin-polarised, light settings) on 4 vCPUs (AMD EPYC), summing to 4.5 min.", "r²SCAN single point, 2 runs (16 atoms, 120 k-points, spin-polarised, light settings): 22 to 24 s each on 16 vCPUs (AMD EPYC).", "r²SCAN relaxation, 2 runs (8 atoms): 13 s (240 k-points, 6 steps) and 16 s (588 k-points, 4 steps) on 16 vCPUs (AMD EPYC).", "r²SCAN single point with band energies (8 atoms, 300 k-points, bands at 270 k-points): 14 s on 16 vCPUs (AMD EPYC).", "r²SCAN single point with density of states (8 atoms, 180 k-points, 1,440-point k-mesh for the density of states): 13 s on 16 vCPUs (AMD EPYC).", "r²SCAN+SOC single point with density of states (8 atoms, 180 k-points, 1,440-point k-mesh for the density of states): 48 s on 16 vCPUs (AMD EPYC).", "Together these used 59 vCPU-minutes."]}}